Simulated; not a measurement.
{"title": "The resistivity that dilute Nb adds to RuAl", "method": "Plane-wave PAW DFT in our DFT code, at 570 eV with a Fermi–Dirac smearing of 0.1 eV. In a small cell of 64 sites, r²SCAN relaxed each defect from one or more shaken starts with no symmetry, and the lowest end was searched for lower electronic and magnetic states in each functional but LAK, which is run without spin, and only where r²SCAN finds no moment. A moment that gains under 0.01 eV is dropped. That form, and up to two within 0.2 eV of it, were then relaxed with their symmetry held in a large cell of 216 sites at the crystal's own lattice, which chose between them. The resistivity is that of a lone defect in the infinite metal, to all orders in the large cell's self-consistent potential (on 4×4×4 k-points), and is averaged over its equivalent sites and orientations. One at.% is one defect for each 100 of the crystal's atoms. PBEsol, RPBE and LAK take the same structure, scaled to their own volume of the crystal. It's the cold, dilute limit, with no phonons, clusters or Kondo effect, and with no spin–orbit coupling unless that is named.", "our tests": "In our r²SCAN tests on about ten symmetric defects in six good metals, a denser mesh or a smearing of 0.04 eV changed the resistivity by at most 2%, and a cell of half the size by at most 4% (or 5% for one very weak scatterer). On 28 impurities' places, about twice as many fresh starts of the same kinds found nothing lower by more than about 0.01 eV, but other kinds of start often did. The functionals' spread is no bound on the error. Where H, B, C, N, O, F, P, S, Cl or Ar stands for a host atom, it was also searched from farther off that site. That found a lower form or pair at about one site in five, as their records say. Other guests had that search only in a few roomy hosts. About 600 of the searched sites also had a wider search in VASP, which led to a still lower form or pair at about 4% of them, so some of the rest probably have one too.", "lab check": "This method passed its lab check on elemental metals. The main method differed from the measured residual resistivities of 67 solutes and vacancies, in 12 elemental metals, by 30% on average, where our limit for passing is 35%. The 6 vacancies were off by a factor of 1.6 on average (5 too high), and the 12 solutes in cobalt by a factor of 1.6 on average (11 too low). The worst was a magnetic solute, too low by a factor of 4.9 in r²SCAN, but within a quarter in three other functionals. The main method differed from 6 less certain values, among them Ru's only two, by a factor of 2.3 on average. We found no measurement for Rh, Ir or a compound.", "host": {"formula": "RuAl", "structure": "CsCl type", "space group": "Pm-3m (221)", "a, b and c in r²SCAN, Å": [2.984, 2.984, 2.984]}, "defects": [{"defect": "Nb on the Ru site", "the added resistivity in the dilute limit, in µΩ·cm per at.%, as a mean over directions": {"r²SCAN": 6.79, "PBEsol": 7.2, "RPBE": 7.13, "LAK": 6.54}, "the methods' range, as % of their mean": 10, "that resistivity from the small cell, in r²SCAN": {"relaxed": 5.26, "with the host's atoms left on their sites": 3.59}, "the relaxed defect, in r²SCAN": {"nearest atoms' distances from it, Å (and those of their sites in the perfect crystal)": ["8 Al at 2.77 (2.58)", "6 Ru at 2.84 (2.98)"], "largest move of a host atom, Å": 0.19, "swelling of the crystal at a fixed number of sites, Å³, from the stress": 7.4, "Bader charge, e": 0.81, "host atoms' median Bader charges, e": {"Ru": -2.12, "Al": 2.12}}, "search": {"starts": 1}, "doubts": ["Some of these results are doubtful; see the notes after them."], "notes_on_the_results": {"doubts": ["The small cell's value is 23% lower, so the large one's may not have converged.", "In r²SCAN it lies 0.8 eV above two separate defects, Nb on the Al site and Al on the Ru site, so it's probably only metastable against parting into those."]}}, {"defect": "Nb on the Al site", "the added resistivity in the dilute limit, in µΩ·cm per at.%, as a mean over directions": {"r²SCAN": 4.27, "PBEsol": 4.25, "RPBE": 4.25, "LAK": 4.31}, "the methods' range, as % of their mean": 1, "that resistivity from the small cell, in r²SCAN": {"relaxed": 4.24, "with the host's atoms left on their sites": 4.28}, "the relaxed defect, in r²SCAN": {"nearest atoms' distances from it, Å (and those of their sites in the perfect crystal)": ["8 Ru at 2.62 (2.58)", "6 Al at 3.00 (2.98)"], "largest move of a host atom, Å": 0.04, "swelling of the crystal at a fixed number of sites, Å³, from the stress": 5.5, "Bader charge, e": 1.37, "host atoms' median Bader charges, e": {"Ru": -2.12, "Al": 2.12}}, "search": {"starts": 1}}], "where it sits": {"about": "Each place's energy over the lowest one's, in eV, with any host atom that it replaces returned to the crystal. Vibrations are left out, and this doesn't say how much dissolves. The energies depend on the host's chemical potentials, and are given at the two outer bounds, where one of its own point defects costs nothing. A compound that forms a second phase first can stop an eV or more short of either. A functional is left out if those defects lack it, or if in it they would form by themselves. A place that is lowest at both bounds is lowest at any composition, and otherwise these don't settle it.", "at the bound that is rich in Ru": {"on the Ru site": {"r²SCAN": 2.73, "PBEsol": 3.0, "RPBE": 2.77}, "on the Al site": {"r²SCAN": 0.0, "PBEsol": 0.0, "RPBE": 0.0}}, "at the bound that is rich in Al": {"on the Ru site": {"r²SCAN": 0.84, "PBEsol": 0.73, "RPBE": 0.69}, "on the Al site": {"r²SCAN": 0.0, "PBEsol": 0.0, "RPBE": 0.0}}, "halfway between those": {"on the Ru site": {"r²SCAN": 1.79, "PBEsol": 1.86, "RPBE": 1.73}, "on the Al site": {"r²SCAN": 0.0, "PBEsol": 0.0, "RPBE": 0.0}}}, "series": ["The resistivity of Nb in place of an atom in conductors for wiring", "The resistivity of foreign atoms on the Ru site of RuAl", "The resistivity of foreign atoms on the Al site of RuAl"], "structures, in r²SCAN": {"crystal": {"primitive vectors, Å": [[2.9836, 0.0, 0.0], [0.0, 2.9836, 0.0], [0.0, 0.0, 2.9836]], "atoms, Å": ["Ru 0 0 0", "Al 1.4918 1.4918 1.4918"], "supercell, in primitive vectors": [[3, 3, 3], [-3, 3, -3], [-3, -3, 3]]}, "Nb on the Ru site": {"place in the crystal, Å": [0.0, 0.0, 0.0], "nearest atoms, from there": ["Nb 0 0 0", "Al 1.599 -1.599 -1.599", "Al -1.599 1.599 1.599", "Al 1.599 1.599 1.599", "Al 1.599 1.599 -1.599", "Al 1.599 -1.599 1.599", "Al -1.599 -1.599 -1.599", "Al -1.599 -1.599 1.599", "Al -1.599 1.599 -1.599", "Ru 2.839 0 0", "Ru -2.839 0 0", "Ru 0 0 2.839", "Ru 0 0 -2.839", "Ru 0 2.839 0", "Ru 0 -2.839 0", "Ru 0 2.998 -2.998", "Ru 0 -2.998 2.998", "Ru 0 -2.998 -2.998", "Ru 2.998 2.998 0", "Ru 2.998 -2.998 0", "Ru 2.998 0 2.998", "Ru 2.998 0 -2.998", "Ru -2.998 0 2.998", "Ru -2.998 2.998 0", "Ru 0 2.998 2.998", "Ru -2.998 -2.998 0", "Ru -2.998 0 -2.998"]}, "Nb on the Al site": {"place in the crystal, Å": [1.492, 1.492, 1.492], "nearest atoms, from there": ["Nb 0 0 0", "Ru 1.515 -1.515 -1.515", "Ru 1.515 1.515 -1.515", "Ru 1.515 -1.515 1.515", "Ru -1.515 -1.515 -1.515", "Ru -1.515 -1.515 1.515", "Ru -1.515 1.515 -1.515", "Ru -1.515 1.515 1.515", "Ru 1.515 1.515 1.515", "Al 2.998 0 0", "Al -2.998 0 0", "Al 0 0 2.998", "Al 0 0 -2.998", "Al 0 2.998 0", "Al 0 -2.998 0", "Al 0 2.997 -2.997", "Al 0 -2.997 2.997", "Al 0 -2.997 -2.997", "Al 2.997 2.997 0", "Al 2.997 -2.997 0", "Al 2.997 0 2.997", "Al 2.997 0 -2.997", "Al -2.997 0 2.997", "Al -2.997 2.997 0", "Al 0 2.997 2.997", "Al -2.997 -2.997 0", "Al -2.997 0 -2.997"]}}, "run_times": ["r²SCAN relaxation of the perfect crystal in our DFT code (2 atoms): 7 s on 8 vCPUs (AMD EPYC).", "r²SCAN relaxations from several starts, without symmetry, in our DFT code, 2 runs (64 atoms): 615 to 1,183 s each on 16 vCPUs (Intel Xeon Platinum 8488C).", "r²SCAN search for lower electronic states in our DFT code, 2 runs (64 atoms): 302 to 313 s each on 16 vCPUs (Intel Xeon, Intel Xeon 6975P-C).", "PBEsol stresses of the perfect crystal, for its volume, in our DFT code (2 atoms): 9 s on 8 vCPUs (AMD EPYC).", "PBEsol search for lower electronic states in our DFT code, 2 runs (64 atoms): 100 to 147 s each on 16 vCPUs (Intel Xeon, Intel Xeon 6975P-C).", "RPBE stresses of the perfect crystal, for its volume, in our DFT code (2 atoms): 11 s on 8 vCPUs (AMD EPYC).", "RPBE search for lower electronic states in our DFT code, 2 runs (64 atoms): 68 to 135 s each on 16 vCPUs (AMD EPYC, Intel Xeon 6975P-C).", "r²SCAN relaxation in our DFT code, 2 runs (216 atoms): 82 to 200 s each on 16 vCPUs (AMD EPYC 9R45, Intel Xeon).", "r²SCAN residual resistivity in our DFT code, 6 runs (64 to 216 atoms): 28 to 521 s each on 16 vCPUs (AMD EPYC, AMD EPYC 9R45, Intel Xeon 6975P-C).", "PBEsol residual resistivity in our DFT code, 2 runs (216 atoms): 295 to 602 s each on 16 vCPUs (Intel Xeon, Intel Xeon 6975P-C).", "RPBE residual resistivity in our DFT code, 2 runs (216 atoms): 181 to 314 s each on 16 vCPUs (AMD EPYC, Intel Xeon 6975P-C).", "LAK stresses of the perfect crystal, for its volume, in our DFT code (2 atoms): 10 s on 8 vCPUs (AMD EPYC).", "LAK residual resistivity in our DFT code, 2 runs (216 atoms): 211 to 440 s each on 16 vCPUs (AMD EPYC 9R45, Intel Xeon 6975P-C).", "r²SCAN single point on the perfect supercell in our DFT code, 2 runs (64 to 216 atoms): 7 to 30 s each on 16 vCPUs (AMD EPYC).", "PBEsol single point on the perfect supercell in our DFT code (216 atoms): 22 s on 16 vCPUs (AMD EPYC).", "RPBE single point on the perfect supercell in our DFT code (216 atoms): 27 s on 16 vCPUs (AMD EPYC).", "r²SCAN stresses of the perfect crystal, for its volume, in our DFT code (2 atoms): 10 s on 8 vCPUs (AMD EPYC)."]}